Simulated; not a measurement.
{"formula": "Au7GaSn2Sb2", "space_group": "I4/mmm", "property": "Mössbauer parameters", "of": {"nucleus": "119Sn"}, "method": {"name": "r²SCAN", "program": "dft", "known_error": "In our tests its isomer shifts missed 27 measured ones by 0.12 mm/s on average, and its splittings were typically a quarter off, and too large for tin(II)."}, "notes": ["The parameters are for atoms at rest. Velocities are for the γ ray of 23.87 keV. The splitting has the sign of eQVzz, for the excited level's tabulated quadrupole moment Q of −132 mb (Stone, IAEA, INDC(NDS)-0833, 2021).", "The isomer shift is against CaSnO₃ or SnO₂, from the density at the nucleus by a straight line that is fitted to the measured shifts of 27 sites. How well it ranks similar crystals hasn't been tested.", "Spin–orbit coupling is left out, which can move the gradients at and beside Au, Sn and Sb. In our tests it moved some heavy elements' by next to nothing, and Bi's in Bi₂Se₃ by over half."], "values": {"sites": {"Sn": {"isomer_shift_mm_per_s": 2.23, "quadrupole_splitting_mm_per_s": 1.21, "Vzz_1e21_V_per_m2": -14.6, "asymmetry": 0, "Vzz_axis": "along c (towards a neighbouring Au)"}}}, "structure": {"cell": {"a": 4.103, "c": 32.323}, "sites": [["Au", "2a", 0, 0, 0], ["Au", "4e", 0, 0, 0.2037], ["Au", "8g", 0, 0.5, 0.0642], ["Ga", "2b", 0, 0, 0.5], ["Sn", "4e", 0, 0, 0.1208], ["Sb", "4e", 0, 0, 0.2873]], "relaxed_in": "r²SCAN", "starting_structure": "a calculated one from the Alexandria database"}, "ground_state": {"method": "r²SCAN", "program": "dft", "energy_above_hull_meV_per_atom": 89, "magnetic_order": "none"}, "notes_on_the_results": {"notes": ["By Löwdin's projections, Sn's valence shell holds 1.68 s and 2.68 p electrons, of which the p orbital along the axis of Vzz holds 1.02 electrons, and the two across it 0.83 each on average. These counts move charge from anions to cations, so they compare only between sites with like neighbours, and to about 0.03 electron. In our tests an imbalance of under 0.2 electron followed the gradient poorly. In a few test crystals an s electron was worth about +3.6 mm/s of shift, and a p electron −0.4."]}, "run_times": {"this_property": ["r²SCAN single point with electric field gradients (12 atoms, 676 k-points): 11 s on 16 vCPUs (AMD EPYC).", "r²SCAN single point with electric field gradients (12 atoms, 324 k-points): 65 s on 4 vCPUs (Intel Xeon).", "r²SCAN single point (12 atoms, 324 k-points): 87 s on 4 vCPUs (Intel Xeon).", "Together these used 13 vCPU-minutes."]}}